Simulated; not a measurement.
{"formula": "RbClO3", "space_group": "R3m", "property": "relaxed structure and ground state", "method": {"name": "vdW-DF2", "program": "VASP 6.6.1", "in_general": "The crystal is relaxed with density functional theory in VASP, a plane-wave PAW code, using vdW-DF2, a nonlocal van der Waals functional, with spin. DFT starts from a learned potential's guess (PET-MAD or PET-OMat) where that lies near the starting structure, and from the starting structure too where the guess goes far. A few collinear magnetic orders are tried wherever a moment survives, and the relaxation keeps the starting symmetry unless such an order lowers it. All this is at 0 K, for perfectly ordered crystals, without zero-point energy, spin–orbit coupling or a Hubbard U. VASP gives the energies, forces and stresses, and our own optimiser moves the atoms and the cell, with the stress corrected for the finite cutoff."}, "values": {"volume_Å3_per_atom": 18.21, "density_g_per_cm3": 3.08, "formation_energy_eV_per_atom": -0.774, "band_gap_eV": 4.91, "least_direct_gap_eV": 4.91, "magnetic_order": "none"}, "structure": {"cell": {"a": 6.149, "c": 8.345}, "sites": [["Rb", "3a", 0, 0, 0], ["Cl", "3a", 0, 0, 0.4707], ["O", "9b", 0.1339, 0.8661, 0.4005]], "relaxed_in": "vdW-DF2", "starting_structure": "a measured one from the Crystallography Open Database", "before_relaxation": {"space_group": "R3m", "cell": {"a": 6.092, "c": 8.173}, "sites": [["Rb", "3a", 0, 0, 0], ["Cl", "3a", 0, 0, 0.4668], ["O", "9b", 0.1296, 0.8704, 0.3981]]}}, "measured": ["Measured at an unlisted temperature: a = 6.092 Å and c = 8.173 Å (Brunton, Materials Research Bulletin 8, 791, 1973; COD 1524107). The relaxed volume is 4.0% larger. In the measured cell, the relaxed fractional coordinates put every atom within 0.05 Å of its measured place."], "notes_on_the_results": {"notes": ["Relaxed RbClO₃: space group R3m, 5 atoms in the primitive cell, 18.21 Å³ per atom, 3.08 g/cm³", "Neighbours: Rb has 12 O (3 at 3.07, 6 at 3.14 and 3 at 3.63 Å) [distorted RbO₁₂ cuboctahedron]. Cl has 3 O at 1.54 Å. O has 1 Cl at 1.54 Å and 4 Rb (1 at 3.07, 2 at 3.14 and 1 at 3.63 Å). The shortest Rb–Cl distance is 3.73 Å.", "Formation energy: −0.774 eV per atom, from bcc Rb (space group Im-3m), Cl₂ molecules and O₂ molecules.", "Magnetism: no moments survive from a start with parallel spins.", "Band gap (vdW-DF2): 4.91 eV, direct, at the zone-boundary point k = (0, 0, 1.5). Here k is in the reciprocal axes of the conventional cell."]}, "run_times": {"this_calculation": ["VASP, vdW-DF2 single point, 2 runs (5 atoms): 19 s (54 k-points, spin-polarised, light settings) and 30 s (256 k-points) on 16 vCPUs (Intel Xeon).", "The learned potential PET-OMat, finite-difference Hessian to precondition DFT's relaxation (5 atoms): 10 s on 4 vCPUs (Intel Xeon).", "VASP, vdW-DF2 relaxation (5 atoms, 54 k-points, 4 steps): 50 s on 16 vCPUs (Intel Xeon).", "VASP, vdW-DF2 single point with band energies (5 atoms, 108 k-points, bands at 115 k-points): 57 s on 16 vCPUs (Intel Xeon).", "Together these used 42 vCPU-minutes."]}}